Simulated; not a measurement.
{"formula": "TmNi4In", "space_group": "F-43m", "property": "orbital make-up of the electronic states", "method": {"name": "r²SCAN, with Löwdin's projections of the states", "program": "our DFT code", "known_error": "In our tests on 61 crystals, our DFT code and VASP agreed within 0.05 eV on a centre and 1 point on a share nine times in ten, but another choice of orbitals often changes a share by 10 to 60% of itself, and typically moves a centre by 0.1 eV, or by 0.3 for an early metal's d and 0.7 for a metal's p."}, "notes": ["Our DFT code projects the states on free atoms' orbitals, made orthogonal by Löwdin's method, and our own script averages over energy, so counts and shares are approximate.", "A shell's centre is the mean energy of the middle 80% of its filled states, over all its element's atoms, and its marks are the means around their 10% and 90% points. Its count includes its share of the bonds, so a formally empty shell has one too.", "Energies are from the Fermi level, and states are counted down to −12 eV, or −17 for Tm 5d, In 5s and In 5p. A shell may have gaps between its marks, so its centre is a mean and needn't be a level. Weight in a distant band can pull a mark far out, and the centre too.", "Densities of states are of both spins, and are converged to about 5%, except beside narrow peaks and in dips. Those at the Fermi level are averaged over about 0.1 eV, so beside a steep edge they take in its tail.", "The rest of the states lies in shells that aren't named, such as most elements' outer s, or in no orbital, as between the atoms. Most metals' empty p shells aren't projected on, so their neighbours' counts and shares take in part of that weight.", "The d shell of Tm is wide enough to take in part of the neighbours' states, so its weight in the filled states and at the Fermi level can be too high.", "These states are calculated without spin–orbit coupling, which would split In 5p.", "The remaining notes are on the crystal's structure and ground state.", "Tm is calculated as trivalent, with its 4f electrons held in the core, so their moment and levels are left out. Its PAW file is pslibrary's, regenerated with an added f projector that was set by agreement with VASP."], "values": {"filled_shells": {"Tm 5d": {"electrons_per_atom": 2.5, "centre_eV": -2.98, "lower_mark_eV": -6.1, "upper_mark_eV": -0.9}, "Ni 3d": {"electrons_per_atom": 8.9, "centre_eV": -1.87, "lower_mark_eV": -3.4, "upper_mark_eV": -0.6}, "In 5s": {"electrons_per_atom": 1.2, "centre_eV": -6.69, "lower_mark_eV": -8.5, "upper_mark_eV": -2.2}, "In 5p": {"electrons_per_atom": 2.3, "centre_eV": -3.74, "lower_mark_eV": -6.0, "upper_mark_eV": -1.4}}, "states_at_the_fermi_level_per_eV_per_atom": 0.74, "mean_states_per_eV_per_atom_in_ranges_from_the_fermi_level": {"−1.5 to 0 eV": 1.68, "−0.3 to 0 eV": 0.75, "0 to 0.3 eV": 0.65, "0 to 1.5 eV": 0.46}, "shares_at_the_fermi_level_percent": {"Ni 3d": 73, "In 5p": 9, "Tm 5d": 6, "In 5s": 1, "the rest": 11}, "states_at_the_fermi_level_per_eV_per_atom_of_its_element": {"Tm 5d": 0.25, "Ni 3d": 0.81, "In 5s": 0.061, "In 5p": 0.38}}, "structure": {"cell": {"a": 6.934}, "sites": [["Tm", "4a", 0, 0, 0], ["Ni", "16e", 0.6241, 0.6241, 0.6241], ["In", "4c", 0.25, 0.25, 0.25]], "relaxed_in": "r²SCAN", "starting_structure": "a measured one from the Crystallography Open Database"}, "ground_state": {"method": "r²SCAN", "program": "our DFT code", "energy_above_hull_meV_per_atom": 0, "magnetic_order_without_4f_moments": "none"}, "notes_on_the_results": {"notes": ["Within 1.5 eV of the Fermi level the density of states, per eV and atom and averaged over about 0.1 eV, is highest (3.31) at −1.05 eV. It stays above half of that from −1.28 to −0.63 eV. Within 1.5 eV of the Fermi level it is lowest (0.043) at +1.30 eV."]}, "run_times": {"this_property": ["Our DFT code, r²SCAN single point with density of states (6 atoms, 9×9×9 k-mesh, 16×16×16 k-mesh for the density of states): 38 s on 4 vCPUs (AMD EPYC)."]}}